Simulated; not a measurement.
{"formula": "YUF6", "space_group": "Fm-3m", "property": "magnetic ground state among collinear orders", "method": {"name": "r²SCAN+U (U = 1 eV on uranium)", "program": "dft", "known_error": "On oxides and halides of Ce and uranium we have tested it on only two measured magnets, which are too few to give its error."}, "notes": ["The moments are spins alone, and a site's is that within a sphere whose radius is about 0.4 of its atom's shortest bond.", "The values with spin–orbit coupling rest on a further run, with no atom moved and the spins started along c. All the others leave it out. A small change in an actinide's spin doesn't show that the coupling matters little.", "The moments on uranium are the spins alone, without the orbital moment, which opposes the spin and is usually as large or larger. The real moments on uranium, and their order, may be quite different, or they may vanish.", "In our tests on UO₂, CeO₂ and CeF₃, the gap in r²SCAN+U was about 1 to 3 eV too narrow (against the measured gaps in Chen and Kaltsoyannis, J. Phys. Chem. C 126, 11426, 2022; Lukens et al., Chemical Science, 2023; and Itoh et al., Journal of Luminescence, 2009).", "With spin–orbit coupling a gap in r²SCAN+U is usually too narrow, so it needn't be nearer the real one than the gap without."], "caution": "Some of these results are doubtful; see the notes after them.", "structure": {"cell": {"a": 9.022}, "sites": [["Y", "4a", 0, 0, 0], ["U", "4b", 0.5, 0.5, 0.5], ["F", "24e", 0.2413, 0, 0]], "relaxed_in": "r²SCAN+U (U = 1 eV on uranium)", "starting_structure": "a calculated one from the Alexandria database"}, "values": {"magnetic_order": "ferromagnetic", "kind_of_order_is_decided_in_this_method": false, "net_moment_μB_per_formula_unit": 3.0, "magnetisation_T": 0.19, "site_moments_μB": {"U": 2.5}, "with_spin_orbit": {"sizes_of_spin_moments_μB": {"U": 2.4}, "net_spin_moment_μB_per_formula_unit": 2.91}, "without_it_on_the_same_k_points": {"sizes_of_spin_moments_μB": {"U": 2.5}, "net_spin_moment_μB_per_formula_unit": 3.0}, "list_of_orders": [{"order": "spins opposed in half of the U–U pairs at 6.38 Å", "energy_meV_per_magnetic_atom": -0.1}, {"order": "parallel spins", "energy_meV_per_magnetic_atom": 0}, {"order": "spins opposed in 2/3 of the U–U pairs at 6.38 Å", "energy_meV_per_magnetic_atom": 0.2}, {"order": "no moments", "energy_meV_per_magnetic_atom": 2877}]}, "ground_state": {"method": "r²SCAN+U", "program": "dft", "energy_above_hull_meV_per_atom": 154}, "notes_on_the_results": {"notes": ["By their coarse meshes of k-points, the list's energies can be several meV off.", "The lowest orders that were compared lie within 1 meV per magnetic atom of each other, so in this method the crystal would order only below about 10 K, if at all, unless other pairs of spins couple more strongly.", "The magnetic order is undecided, since the lowest states are too close to rank with confidence. One of them has opposed spins and no net moment, and the values are for another.", "This is the lowest state found from four collinear starts. The list's distances and energies, per U, are from rougher runs with fewer k-points, on the structure relaxed from parallel spins. With the full k-points, and relaxed only where that promised a gain, the best other state lies within 0.1 meV per U of it. The gap depends on the order: in r²SCAN+U and on the same k-points, another state, with opposed spins and no net moment, has a gap that is 0.06 eV wider. In the list, the state at +2877 is a metal.", "The electrons with a U may settle in several states, and this is the lowest that a search found in this cell. A run that starts from free atoms' orbitals, with high parallel spins, ends instead in a metal. That lies 181 meV per atom above the lowest state that a search of the orbitals finds, with both on a starting guess that a learned potential had relaxed and DFT hadn't."]}}